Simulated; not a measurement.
{"formula": "LiYUSe4", "space_group": "Imma", "property": "Bader charges", "method": {"name": "r²SCAN+rVV10, with Bader's analysis of the density", "program": "our DFT code", "known_error": "In our tests on over 100 crystals, our DFT code's and VASP's mean charges of an element differed by 0.01 e in the median, and by about 0.3 e at most, in perchlorates, where our DFT code's match a calculation with all the electrons."}, "notes": ["Sites are numbered by element in the order of the structure's list, and are given only where an element's atoms differ by 0.05 e or more.", "A Bader charge is not an oxidation state: in a salt it's usually smaller, and in an alloy it also counts how the atoms share the space.", "Our own script averages the atoms' charges, and gives any maximum of the density on a bond between two like atoms of a non-metal or metalloid to those atoms.", "The values leave out spin–orbit coupling.", "The remaining notes are on the crystal's structure and ground state.", "A partly filled 5f shell has several states in r²SCAN, and a calculation can end in one that is up to 0.1 eV per atom above the lowest, with another gap and another ranking of the magnetic orders.", "The ground state's moments on uranium are the spins alone, without the orbital moments that spin–orbit coupling brings. The real moments on uranium, and their order, may be quite different, or they may vanish.", "r²SCAN puts the filled 5f levels of uranium too high and the empty ones too low, so the real gap may be much wider than r²SCAN's.", "The ground state's band edges weren't searched for again with spin–orbit coupling, so its gap with that may be too wide. The ground state's two gaps alone don't show whether spin–orbit coupling has inverted the bands.", "With spin–orbit coupling a gap in r²SCAN+rVV10 is usually too narrow, unless the bands are inverted, so it needn't be nearer the real one than the gap without.", "r²SCAN+rVV10 can choose the wrong magnetic order, or give one to a crystal that really has none."], "structure": {"cell": {"a": 8.144, "b": 8.416, "c": 11.551}, "sites": [["Li", "4e", 0, 0.25, 0.6335], ["Y", "4c", 0.25, 0.25, 0.25], ["U", "4a", 0, 0, 0], ["Se", "8h", 0, 0.0128, 0.244], ["Se", "8i", 0.2378, 0.25, 0.0026]], "relaxed_in": "r²SCAN+rVV10", "starting_structure": "a calculated one from the Alexandria database"}, "values": {"mean_charges_e": {"Li": 0.9, "Y": 1.96, "U": 2.0, "Se": -1.21}, "charges_of_unlike_sites_e": {"Se1": -1.25, "Se2": -1.18}, "mean_basin_volumes_Å3": {"Li": 4.3, "Y": 15.1, "U": 20.9, "Se": 39.3}}, "ground_state": {"method": "r²SCAN+rVV10", "program": "our DFT code", "energy_above_hull_meV_per_atom": 33, "magnetic_order": "antiferromagnetic"}, "run_times": {"this_property": ["Our DFT code, r²SCAN+rVV10 single point with Bader charges (28 atoms, 108 k-points, spin-polarised): 3.2 min on 16 vCPUs (Intel Xeon)."]}}